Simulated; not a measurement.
{"formula": "HfRh3", "space_group": "Pm-3m", "property": "relaxed structure and ground state", "method": {"name": "MS2", "program": "VASP 6.6.1", "in_general": "The crystal is relaxed with density functional theory in VASP, a plane-wave PAW code, using MS2, a meta-GGA functional, with spin. DFT starts from a learned potential's guess (PET-MAD or PET-OMat) where that lies near the starting structure, and from the starting structure too where the guess goes far. A few collinear magnetic orders are tried wherever a moment survives, and the relaxation keeps the starting symmetry unless such an order lowers it. All this is at 0 K, for perfectly ordered crystals, without zero-point energy, spin–orbit coupling, a Hubbard U or long-range dispersion forces. VASP gives the energies, forces and stresses, and our own optimiser moves the atoms and the cell, with the stress corrected for the finite cutoff. In our tests, runs on one structure settled in states up to 0.17 eV per atom apart, and volumes were up to 8% too small."}, "structure": {"cell": {"a": 3.893}, "sites": [["Hf", "1a", 0, 0, 0], ["Rh", "3c", 0, 0.5, 0.5]], "relaxed_in": "MS2", "starting_structure": "a measured one from the Crystallography Open Database", "before_relaxation": {"space_group": "Pm-3m", "cell": {"a": 3.911}, "sites": [["Hf", "1a", 0, 0, 0], ["Rh", "3c", 0, 0.5, 0.5]]}}, "values": {"volume_Å3_per_atom": 14.75, "density_g_per_cm3": 13.71, "formation_energy_eV_per_atom": -0.776, "band_gap_eV": 0.0, "magnetic_order": "none"}, "measured": ["Measured at an unlisted temperature: a = 3.911 Å (Transactions of the American Institute of Mining, Metallurgical and Petroleum Engineers 215, 976, 1959; COD 1537856). The relaxed volume is 1.4% smaller."], "notes_on_the_results": {"notes": ["Relaxed HfRh₃: space group Pm-3m, 4 atoms in the primitive cell, 14.75 Å³ per atom, 13.71 g/cm³", "Neighbours: Hf has 12 Rh at 2.75 Å [cuboctahedron]. Rh has 4 Hf at 2.75 Å and 8 Rh at 2.75 Å [cuboctahedron]. The shortest Hf–Hf distance is 3.89 Å.", "Formation energy: −0.776 eV per atom, from hcp Hf (space group P6_3/mmc) and fcc Rh (space group Fm-3m).", "Magnetism: no moments. No lower state came from starting with parallel spins.", "Band gap (MS2): none, so it is a metal. The density of states at the Fermi level, averaged over about 0.1 eV, is 0.64 per eV per atom."]}, "run_times": {"this_calculation": ["VASP, MS2 single point, 3 runs (4 atoms, light settings): from 33 s (500 k-points) to 95 s (500 k-points, spin-polarised) on 4 vCPUs (AMD EPYC), summing to 3.0 min.", "The learned potential PET-OMat, finite-difference Hessian to precondition DFT's relaxation, 2 runs (4 atoms): 7 to 10 s each on 4 vCPUs (AMD EPYC).", "VASP, MS2 relaxation (4 atoms, 500 k-points, 3 steps): 2.6 min on 4 vCPUs (AMD EPYC).", "VASP, MS2 relaxation (4 atoms, 2,048 k-points, 3 steps): 1.9 min on 16 vCPUs (AMD EPYC).", "VASP, MS2 single point with band energies (4 atoms, 686 k-points, bands at 85 k-points): 65 s on 4 vCPUs (Intel Xeon).", "Together these used 59 vCPU-minutes."]}}